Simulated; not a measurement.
{"series": "Core levels after adsorption of TaF5 on Ru(0001)", "what_changes": "how the surface is ended", "about": "These values are gathered from the members' own records, and the series may have further members that aren't given here. A pair of members is compared in the methods that have both. The methods disagree on it if two put it in opposite orders, each by more than any stated margin, and it's otherwise too close to tell if one is within that margin. Signs are counted likewise. A percentage is null where the mean size is within the margin. Agreement between methods doesn't show that they're right.", "quantities": [{"quantity": "Ta 4f7/2 binding energy from the Fermi level, in eV", "methods_and_checks": ["Plane-wave PAW DFT in VASP 6.6.1, as the difference of total energies with and without a core hole, corrected on a surface for the hole's periodic images. Each functional takes the same structure, which r²SCAN+rVV10 in our DFT code relaxed, mostly from a learned potential's proposal. Each element's binding energies are tied to one measured line, so the functionals' agreement on their size shows little, and it's their changes between members that test them. The runs have a frozen core, and on our test molecules r²SCAN's 2p shifts of Al, Si, P and S were on average 6 to 7% larger than all-electron PySCF's, by up to 0.6 eV, and some metals' were off by as large a share or more. A small shift whose initial- and final-state parts nearly cancel can be off by a larger one. A member with unlike atoms of an element gives the sort that its note names. Unless the quantity names an element, that atom can be of another element from one member to the next, as the one that binds comes first. Outside metals each face has its own zero, its vacuum level, so a change of binding energy between faces includes that of their potentials, and spectra wouldn't show it as it stands. Members can differ in their site and coverage, and their own records have the known errors."], "members": [{"member": "bare Ru(0001)", "note": "4f7/2 of Ta in TaF5, bonded to 5 F, and to Ru of the surface; its sort is unchecked against measurements", "r²SCAN": 25.76, "RPBE": 25.47, "PBEsol": 25.37}, {"member": "Ru(0001), with a quarter layer of O in hcp hollows (2×2)", "note": "4f7/2 of Ta in TaF5, bonded to 5 F, and to O of the surface; its sort is unchecked against measurements", "r²SCAN": 26.6, "RPBE": 26.19, "PBEsol": 26.03}], "agreement": {"margin": 0.1, "all methods": {"on_each_member's_sign": {"agree": 2, "disagree": 0}, "on_each_pair's_order": {"agree": 1, "disagree": 0}}, "RPBE against r²SCAN": {"on_each_member's_sign": {"agree": 2, "disagree": 0}, "on_each_pair's_order": {"agree": 1, "disagree": 0}, "mean_difference": -0.35, "mean_absolute_difference_as_percent_of_the_mean_size": 1.3, "mean_absolute_difference_in_changes_between_members_as_percent_of_their_mean_size": 14.3}, "PBEsol against r²SCAN": {"on_each_member's_sign": {"agree": 2, "disagree": 0}, "on_each_pair's_order": {"agree": 1, "disagree": 0}, "mean_difference": -0.48, "mean_absolute_difference_as_percent_of_the_mean_size": 1.8, "mean_absolute_difference_in_changes_between_members_as_percent_of_their_mean_size": 21.4}}}, {"quantity": "shift from free TaF5's Ta bonded to 5 F, in eV", "methods_and_checks": ["Plane-wave PAW DFT in VASP 6.6.1, as the difference of total energies with and without a core hole, corrected on a surface for the hole's periodic images. Each functional takes the same structure, which r²SCAN+rVV10 in our DFT code relaxed, mostly from a learned potential's proposal. Each element's binding energies are tied to one measured line, so the functionals' agreement on their size shows little, and it's their changes between members that test them. The runs have a frozen core, and on our test molecules r²SCAN's 2p shifts of Al, Si, P and S were on average 6 to 7% larger than all-electron PySCF's, by up to 0.6 eV, and some metals' were off by as large a share or more. A small shift whose initial- and final-state parts nearly cancel can be off by a larger one. A member with unlike atoms of an element gives the sort that its note names. Unless the quantity names an element, that atom can be of another element from one member to the next, as the one that binds comes first. Outside metals each face has its own zero, its vacuum level, so a change of binding energy between faces includes that of their potentials, and spectra wouldn't show it as it stands. Members can differ in their site and coverage, and their own records have the known errors."], "members": [{"member": "bare Ru(0001)", "note": "4f7/2 of Ta in TaF5, bonded to 5 F, and to Ru of the surface; counted from free TaF5's Ta bonded to 5 F; its sort is unchecked against measurements", "r²SCAN": -5.17, "RPBE": -4.99, "PBEsol": -4.79}, {"member": "Ru(0001), with a quarter layer of O in hcp hollows (2×2)", "note": "4f7/2 of Ta in TaF5, bonded to 5 F, and to O of the surface; counted from free TaF5's Ta bonded to 5 F; its sort is unchecked against measurements", "r²SCAN": -4.17, "RPBE": -4.12, "PBEsol": -4.0}], "agreement": {"margin": 0.1, "all methods": {"on_each_member's_sign": {"agree": 2, "disagree": 0}, "on_each_pair's_order": {"agree": 1, "disagree": 0}}, "RPBE against r²SCAN": {"on_each_member's_sign": {"agree": 2, "disagree": 0}, "on_each_pair's_order": {"agree": 1, "disagree": 0}, "mean_difference": 0.115, "mean_absolute_difference_as_percent_of_the_mean_size": 2.5, "mean_absolute_difference_in_changes_between_members_as_percent_of_their_mean_size": 13.0}, "PBEsol against r²SCAN": {"on_each_member's_sign": {"agree": 2, "disagree": 0}, "on_each_pair's_order": {"agree": 1, "disagree": 0}, "mean_difference": 0.275, "mean_absolute_difference_as_percent_of_the_mean_size": 5.9, "mean_absolute_difference_in_changes_between_members_as_percent_of_their_mean_size": 21.0}}}, {"quantity": "F 1s binding energy from the Fermi level, in eV", "methods_and_checks": ["Plane-wave PAW DFT in VASP 6.6.1, as the difference of total energies with and without a core hole, corrected on a surface for the hole's periodic images. Each functional takes the same structure, which r²SCAN+rVV10 in our DFT code relaxed, mostly from a learned potential's proposal. Each element's binding energies are tied to one measured line, so the functionals' agreement on their size shows little, and it's their changes between members that test them. The runs have a frozen core, and on our test molecules r²SCAN's 2p shifts of Al, Si, P and S were on average 6 to 7% larger than all-electron PySCF's, by up to 0.6 eV, and some metals' were off by as large a share or more. A small shift whose initial- and final-state parts nearly cancel can be off by a larger one. A member with unlike atoms of an element gives the sort that its note names. Unless the quantity names an element, that atom can be of another element from one member to the next, as the one that binds comes first. Outside metals each face has its own zero, its vacuum level, so a change of binding energy between faces includes that of their potentials, and spectra wouldn't show it as it stands. Members can differ in their site and coverage, and their own records have the known errors."], "members": [{"member": "bare Ru(0001)", "note": "1s of F in TaF5, bonded to Ta, and to Ru of the surface; its sort is unchecked against measurements", "r²SCAN": 684.44, "RPBE": 684.37, "PBEsol": 684.45}, {"member": "Ru(0001), with a quarter layer of O in hcp hollows (2×2)", "note": "1s of F in TaF5, bonded to Ta, and to Ru of the surface; its sort is unchecked against measurements", "r²SCAN": 684.57, "RPBE": 684.45, "PBEsol": 684.51}], "agreement": {"margin": 0.1, "all methods": {"on_each_member's_sign": {"agree": 2, "disagree": 0}, "on_each_pair's_order": {"agree": 0, "disagree": 0, "too_close_to_tell": 1}}, "RPBE against r²SCAN": {"on_each_member's_sign": {"agree": 2, "disagree": 0}, "on_each_pair's_order": {"agree": 0, "disagree": 0, "too_close_to_tell": 1}, "mean_difference": -0.095, "mean_absolute_difference_as_percent_of_the_mean_size": 0.0, "mean_absolute_difference_in_changes_between_members_as_percent_of_their_mean_size": 38.5}, "PBEsol against r²SCAN": {"on_each_member's_sign": {"agree": 2, "disagree": 0}, "on_each_pair's_order": {"agree": 0, "disagree": 0, "too_close_to_tell": 1}, "mean_difference": -0.025, "mean_absolute_difference_as_percent_of_the_mean_size": 0.0, "mean_absolute_difference_in_changes_between_members_as_percent_of_their_mean_size": 53.8}}}, {"quantity": "shift from free TaF5's F bonded to Ta, in eV", "methods_and_checks": ["Plane-wave PAW DFT in VASP 6.6.1, as the difference of total energies with and without a core hole, corrected on a surface for the hole's periodic images. Each functional takes the same structure, which r²SCAN+rVV10 in our DFT code relaxed, mostly from a learned potential's proposal. Each element's binding energies are tied to one measured line, so the functionals' agreement on their size shows little, and it's their changes between members that test them. The runs have a frozen core, and on our test molecules r²SCAN's 2p shifts of Al, Si, P and S were on average 6 to 7% larger than all-electron PySCF's, by up to 0.6 eV, and some metals' were off by as large a share or more. A small shift whose initial- and final-state parts nearly cancel can be off by a larger one. A member with unlike atoms of an element gives the sort that its note names. Unless the quantity names an element, that atom can be of another element from one member to the next, as the one that binds comes first. Outside metals each face has its own zero, its vacuum level, so a change of binding energy between faces includes that of their potentials, and spectra wouldn't show it as it stands. Members can differ in their site and coverage, and their own records have the known errors."], "members": [{"member": "bare Ru(0001)", "note": "1s of F in TaF5, bonded to Ta, and to Ru of the surface; counted from free TaF5's F bonded to Ta (the mean of 5 such atoms, at 693.10 eV in r²SCAN, which lie from 692.56 to 693.46); its sort is unchecked against measurements", "r²SCAN": -3.62, "RPBE": -3.65, "PBEsol": -3.46}, {"member": "Ru(0001), with a quarter layer of O in hcp hollows (2×2)", "note": "1s of F in TaF5, bonded to Ta, and to Ru of the surface; counted from free TaF5's F bonded to Ta (the mean of 5 such atoms, at 693.10 eV in r²SCAN, which lie from 692.56 to 693.46); its sort is unchecked against measurements", "r²SCAN": -3.32, "RPBE": -3.4, "PBEsol": -3.26}], "agreement": {"margin": 0.1, "all methods": {"on_each_member's_sign": {"agree": 2, "disagree": 0}, "on_each_pair's_order": {"agree": 1, "disagree": 0}}, "RPBE against r²SCAN": {"on_each_member's_sign": {"agree": 2, "disagree": 0}, "on_each_pair's_order": {"agree": 1, "disagree": 0}, "mean_difference": -0.055, "mean_absolute_difference_as_percent_of_the_mean_size": 1.6, "mean_absolute_difference_in_changes_between_members_as_percent_of_their_mean_size": 16.7}, "PBEsol against r²SCAN": {"on_each_member's_sign": {"agree": 2, "disagree": 0}, "on_each_pair's_order": {"agree": 1, "disagree": 0}, "mean_difference": 0.11, "mean_absolute_difference_as_percent_of_the_mean_size": 3.2, "mean_absolute_difference_in_changes_between_members_as_percent_of_their_mean_size": 33.3}}}, {"quantity": "shift from the substrate's own line, of a surface atom that the species has changed, in eV", "methods_and_checks": ["Plane-wave PAW DFT in VASP 6.6.1, as the difference of total energies with and without a core hole, corrected on a surface for the hole's periodic images. Each functional takes the same structure, which r²SCAN+rVV10 in our DFT code relaxed, mostly from a learned potential's proposal. Each element's binding energies are tied to one measured line, so the functionals' agreement on their size shows little, and it's their changes between members that test them. The runs have a frozen core, and on our test molecules r²SCAN's 2p shifts of Al, Si, P and S were on average 6 to 7% larger than all-electron PySCF's, by up to 0.6 eV, and some metals' were off by as large a share or more. A small shift whose initial- and final-state parts nearly cancel can be off by a larger one. A member with unlike atoms of an element gives the sort that its note names. Unless the quantity names an element, that atom can be of another element from one member to the next, as the one that binds comes first. Outside metals each face has its own zero, its vacuum level, so a change of binding energy between faces includes that of their potentials, and spectra wouldn't show it as it stands. Members can differ in their site and coverage, and their own records have the known errors."], "members": [{"member": "bare Ru(0001)", "note": "3d5/2 of surface Ru bonded to 9 Ru, and to F of the species; its sort is unchecked against measurements", "r²SCAN": -0.19, "RPBE": -0.2, "PBEsol": -0.16}, {"member": "Ru(0001), with a quarter layer of O in hcp hollows (2×2)", "note": "3d5/2 of surface Ru bonded to 9 Ru, and to F of the species; its sort is unchecked against measurements", "r²SCAN": -0.3, "RPBE": -0.29, "PBEsol": -0.25}], "agreement": {"margin": 0.1, "all methods": {"on_each_member's_sign": {"agree": 2, "disagree": 0}, "on_each_pair's_order": {"agree": 0, "disagree": 0, "too_close_to_tell": 1}}, "RPBE against r²SCAN": {"on_each_member's_sign": {"agree": 2, "disagree": 0}, "on_each_pair's_order": {"agree": 0, "disagree": 0, "too_close_to_tell": 1}, "mean_difference": 0.0, "mean_absolute_difference_as_percent_of_the_mean_size": 4.1, "mean_absolute_difference_in_changes_between_members_as_percent_of_their_mean_size": 18.2}, "PBEsol against r²SCAN": {"on_each_member's_sign": {"agree": 2, "disagree": 0}, "on_each_pair's_order": {"agree": 0, "disagree": 0, "too_close_to_tell": 1}, "mean_difference": 0.04, "mean_absolute_difference_as_percent_of_the_mean_size": 16.3, "mean_absolute_difference_in_changes_between_members_as_percent_of_their_mean_size": 18.2}}}]}